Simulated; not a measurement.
{"material": "ZrO2 with Sr on 3.12% of the cation sites and compensating vacancies on 1.56% of the O sites, stress-free", "series": ["Fluorite oxides with 1 Sr on cation sites and 1 anion vacancy, in a cell of 32 formula units, stress-free: the host changes", "ZrO2 with 1 X on cation sites and 1 anion vacancy, in a cell of 32 formula units, stress-free: the element X changes", "ZrO2 with n Sr on cation sites and n anion vacancies, in a cell of 32 formula units, stress-free: the number n changes"], "method": "Plane-wave PAW DFT in our DFT code, with static nuclei, in a neutral periodic cell of 32 formula units, Zr31SrO63. Structures were searched with the learned potential PET-MAD, which also proposed the steps, and relaxed on r²SCAN+rVV10's forces at the k-point (¼, ¼, ¼). Values in r²SCAN, PBEsol and LDA are each relaxed again in that functional, on its own lattice, and HSE06's are single points on the r²SCAN+rVV10 structures. Energies, gaps and charges are taken on four k-points that include Γ, after a search for lower electronic states, which also tries spin in the main method, and in the others if the gap is narrow. A gap is between the last filled and the first empty level there, a defect's included. The smooth cutoff is centred at 570 eV, or 510 eV in HSE06. The cell's edges are free and its angles held, but for the monoclinic phase's own. The polar phase's long axis is a, its polar and spacer layers alternate along b, and its polar axis is c. Space groups are those of the pure oxides. Each phase was tested for a plateau by relaxing its atoms further, towards 0.001 eV/Å, and then its cell if they moved, and any fall of over 0.5 meV per formula unit was kept. The cations are in one fixed quasi-random arrangement. Coordinations are Hoppe's effective ones, with their weighted bond lengths. PET-MAD tried each compensating vacancy or guest anion on each site in turn, separately in each stress-free phase. The search for the tetragonal phase leans against forms in which Hf and Zr lose their eighth bond, and of two searches for a sevenfold phase, one that keeps it whole is preferred to one that half collapses. Two cells' levels are lined up by the mean electrostatic potential at their O atoms. There is no vibrational, surface or interface energy.", "known_errors": ["The checks against measurements give mean differences, for r²SCAN+rVV10 unless another method is named. Our marks were set beforehand. A value's is in brackets, and changes between compositions or stresses have to be within 50% of their size, with 80% going the right way.", "The polar phase's lattice constants, against measured ones of HfO2 with Ce, Y or Zr and of ZrO2: 0.6% off on 16 values (mark 1%). This met our marks.", "The HSE06 gap, against a film of Hf0.5Zr0.5O2: 6% too high on 1 value (mark 10%). This met our marks.", "The tetragonal phase's energy over the monoclinic's at 0 K, against the heats of that change in hot HfO2 and ZrO2: 28% too high on 2 values (mark 30%); the change is 98% off. This missed our marks.", "Whether the dopants with which one lab found a high remanent polarisation (Y, La, Sr, Ba, Nd, Sm and Er) favour polar over monoclinic HfO2, at 6.25%, more than those with a low one (Al, Ga, In, Mg, Co and Ni): 42 of 42 pairs go the right way. This met our marks. The order within either group wasn't tested.", "Which way HfO2's phases move with more Y, Sr, Ba, Mg or Ce, against experiment: 5 of 6 go the right way. This met our marks. The wrong one is Mg's.", "Other dopants weren't checked, nor the effects of vacancies or strain.", "VASP's r²SCAN+rVV10 differs by 6% on 23 energies (of 36 meV per formula unit on average).", "In undoped crystals, on 33 energies (of 47 meV per formula unit on average), the differences from the RPA are 6% for r²SCAN+rVV10, 33% for r²SCAN, 13% for PBEsol, 35% for LDA and 50% for HSE06.", "A doped cell's stress-free phases are searched twice, the second time harder. So a lower form may remain.", "Another quasi-random arrangement of the dopants changed 84 energies between phases by 24% on average, and 28 meV per formula unit at most."], "energy_over_the_polar_phase_meV_per_formula_unit": {"monoclinic (P2₁/c)": {"r²SCAN+rVV10": -22.3, "r²SCAN": -38.0, "PBEsol": -40.0, "LDA": -26.7, "HSE06": -50.2, "methods_agree_on_the_sign": "yes"}, "antipolar orthorhombic (Pbca)": {"r²SCAN+rVV10": -13.2, "r²SCAN": -10.1, "PBEsol": -10.6, "LDA": -12.1, "HSE06": -7.8, "methods_agree_on_the_sign": "yes"}, "tetragonal (P4₂/nmc)": {"r²SCAN+rVV10": 18.5, "r²SCAN": 22.3, "PBEsol": 17.6, "LDA": 1.7, "HSE06": 22.7, "methods_agree_on_the_sign": "too close to tell"}}, "lowest_of_these": {"r²SCAN+rVV10": "monoclinic", "r²SCAN": "monoclinic", "PBEsol": "monoclinic", "LDA": "monoclinic", "HSE06": "monoclinic"}, "changes": {"from": "ZrO2, stress-free", "the monoclinic (P2₁/c) phase's energy over the polar phase's, in meV per formula unit": {"r²SCAN+rVV10": 11.9, "r²SCAN": 12.4, "PBEsol": 12.7, "LDA": 12.8, "HSE06": 12.5, "methods_agree_on_the_sign": "yes"}, "the antipolar orthorhombic (Pbca) phase's energy over the polar phase's, in meV per formula unit": {"r²SCAN+rVV10": 0.6, "r²SCAN": -0.1, "PBEsol": 0.6, "LDA": 1.1, "HSE06": -0.4, "methods_agree_on_the_sign": "too close to tell"}, "the tetragonal (P4₂/nmc) phase's energy over the polar phase's, in meV per formula unit": {"r²SCAN+rVV10": -8.3, "r²SCAN": -8.1, "PBEsol": -8.4, "LDA": -8.4, "HSE06": -9.0, "methods_agree_on_the_sign": "yes"}, "the polar phase's gap, in eV": {"r²SCAN+rVV10": -0.44, "r²SCAN": -0.4, "PBEsol": -0.35, "LDA": -0.41, "HSE06": -0.45, "methods_agree_on_the_sign": "yes"}, "the polar phase's last filled and first empty levels, in eV": {"HSE06": [0.0, -0.45]}}, "phases": {"polar orthorhombic (Pca2₁)": {"search": "PET-MAD relaxed 91 starts, of which 91 kept this phase, and r²SCAN+rVV10 refined 4.", "r²SCAN+rVV10": {"a_b_c_A": [5.281, 5.066, 5.106], "volume_per_cation_site_A3": 34.15, "by_element": {"Sr": {"coordination": 6.3, "bond_A": 2.443, "bader_charge_e": 1.59}, "Zr": {"coordination": 6.6, "bond_A": 2.143, "bader_charge_e": 2.69}, "O": {"coordination": 3.3, "bond_A": 2.144, "bader_charge_e": -1.35}}, "mean_anion_shifts_from_fluorite_A": {"tetragonal_along_a": 0.351, "polar_along_c": 0.281, "antipolar_along_c": 0.276}, "rms_shift_from_the_pure_phase_A": 0.1}, "r²SCAN": {"a_b_c_A": [5.297, 5.078, 5.121]}, "PBEsol": {"a_b_c_A": [5.267, 5.056, 5.094]}, "LDA": {"a_b_c_A": [5.222, 5.021, 5.054]}, "gap_eV": {"r²SCAN+rVV10": 3.96, "r²SCAN": 4.0, "PBEsol": 3.52, "LDA": 3.49, "HSE06": 5.07}, "lowest_sites_found": [{"what": "anion vacancy", "bonded_sites": ["Sr", "Zr", "Zr"], "nearest_dopant_A": 2.0}]}, "monoclinic (P2₁/c)": {"search": "PET-MAD relaxed 91 starts, of which 91 kept this phase, and r²SCAN+rVV10 refined 6.", "r²SCAN+rVV10": {"a_b_c_A": [5.303, 5.138, 5.244], "angles_deg": [90.0, 90.0, 99.0], "volume_per_cation_site_A3": 35.28, "by_element": {"Sr": {"coordination": 5.7, "bond_A": 2.398, "bader_charge_e": 1.59}, "Zr": {"coordination": 6.6, "bond_A": 2.14, "bader_charge_e": 2.68}, "O": {"coordination": 3.4, "bond_A": 2.143, "bader_charge_e": -1.34}}}, "r²SCAN": {"a_b_c_A": [5.341, 5.164, 5.239], "angles_deg": [90.0, 90.0, 99.3]}, "PBEsol": {"a_b_c_A": [5.308, 5.139, 5.223], "angles_deg": [90.0, 90.0, 99.5]}, "LDA": {"a_b_c_A": [5.253, 5.096, 5.194], "angles_deg": [90.0, 90.0, 99.4]}, "gap_eV": {"r²SCAN+rVV10": 4.11, "r²SCAN": 4.16, "PBEsol": 3.63, "LDA": 3.59, "HSE06": 5.19}, "last_filled_and_first_empty_levels'_shifts_from_the_polar_phase_eV": {"HSE06": [0.01, 0.13]}, "lowest_sites_found": [{"what": "anion vacancy", "bonded_sites": ["Sr", "Zr", "Zr"], "nearest_dopant_A": 2.1}]}, "antipolar orthorhombic (Pbca)": {"search": "PET-MAD relaxed 91 starts, of which 91 kept this phase, and r²SCAN+rVV10 refined 2.", "r²SCAN+rVV10": {"a_b_c_A": [5.273, 5.038, 5.111], "volume_per_cation_site_A3": 33.94, "by_element": {"Sr": {"coordination": 6.3, "bond_A": 2.454, "bader_charge_e": 1.6}, "Zr": {"coordination": 6.7, "bond_A": 2.145, "bader_charge_e": 2.69}, "O": {"coordination": 3.4, "bond_A": 2.145, "bader_charge_e": -1.35}}}, "r²SCAN": {"a_b_c_A": [5.283, 5.052, 5.126]}, "PBEsol": {"a_b_c_A": [5.26, 5.028, 5.099]}, "LDA": {"a_b_c_A": [5.221, 4.992, 5.057]}, "gap_eV": {"r²SCAN+rVV10": 4.25, "r²SCAN": 4.27, "PBEsol": 3.73, "LDA": 3.7, "HSE06": 5.36}, "last_filled_and_first_empty_levels'_shifts_from_the_polar_phase_eV": {"HSE06": [-0.11, 0.19]}, "lowest_sites_found": [{"what": "anion vacancy", "bonded_sites": ["Sr", "Zr", "Zr"], "nearest_dopant_A": 2.0}]}, "tetragonal (P4₂/nmc)": {"search": "PET-MAD relaxed 91 starts, of which 90 kept this phase, and r²SCAN+rVV10 refined 9.", "r²SCAN+rVV10": {"a_b_c_A": [5.2, 5.1, 5.1], "volume_per_cation_site_A3": 33.82, "by_element": {"Sr": {"coordination": 6.9, "bond_A": 2.439, "bader_charge_e": 1.59}, "Zr": {"coordination": 6.6, "bond_A": 2.152, "bader_charge_e": 2.69}, "O": {"coordination": 3.3, "bond_A": 2.155, "bader_charge_e": -1.35}}, "rms_shift_from_the_pure_phase_A": 0.15, "share_of_Hf_and_Zr_with_eight_bonds_of_those_that_vacancies_allow": 1.0}, "r²SCAN": {"a_b_c_A": [5.225, 5.111, 5.112]}, "PBEsol": {"a_b_c_A": [5.18, 5.088, 5.087]}, "LDA": {"a_b_c_A": [5.114, 5.049, 5.049]}, "gap_eV": {"r²SCAN+rVV10": 4.37, "r²SCAN": 4.4, "PBEsol": 3.88, "LDA": 3.82, "HSE06": 5.5}, "last_filled_and_first_empty_levels'_shifts_from_the_polar_phase_eV": {"HSE06": [-0.05, 0.39]}, "lowest_sites_found": [{"what": "anion vacancy", "bonded_sites": ["Sr", "Zr", "Zr", "Zr"], "nearest_dopant_A": 2.1}]}, "non-polar orthorhombic (Pbcn)": {"search": "PET-MAD relaxed 155 starts, of which 16 kept this phase, and r²SCAN+rVV10 refined 3.", "not_found": "In r²SCAN+rVV10 it relaxed to a structure nearer to the tetragonal phase. It ended 0.12 Å rms from the pure tetragonal phase, with 0 atoms over 0.7 Å from its sites, and 7% of the way to the polar phase. That end lies at +43.9 meV per formula unit from the polar phase."}}, "r²SCAN+rVV10_structure_of_the_polar_phase": {"cell_A": [[10.563, 0.0, 0.0], [0.0, 10.132, 0.0], [0.0, 0.0, 10.212]], "fractional_positions": {"Sr": "0.0008 0.9894 0.9989", "Zr": "0.0177 0.0099 0.4988; 0.9869 0.2409 0.2464; 0.9866 0.2426 0.7509; 0.0158 0.5146 0.0024; 0.0180 0.5041 0.4969; 0.9858 0.7401 0.2565; 0.9907 0.7332 0.7314; 0.2339 0.0108 0.2512; 0.2351 0.0106 0.7511; 0.2611 0.2391 0.9983; 0.2661 0.2408 0.4996; 0.2358 0.5100 0.2488; 0.2359 0.5073 0.7520; 0.2699 0.7442 0.0003; 0.2703 0.7442 0.5010; 0.5162 0.0117 0.9998; 0.5178 0.0112 0.4990; 0.4833 0.2427 0.2492; 0.4848 0.2418 0.7493; 0.5107 0.5052 0.0010; 0.5163 0.5082 0.5020; 0.4840 0.7428 0.2521; 0.4864 0.7431 0.7499; 0.7370 0.0143 0.2461; 0.7370 0.0128 0.7458; 0.7648 0.2452 0.0002; 0.7685 0.2422 0.4991; 0.7351 0.5062 0.2540; 0.7361 0.5090 0.7535; 0.7473 0.7381 0.0120; 0.7640 0.7438 0.5024", "O": "0.1364 0.1480 0.1299; 0.1176 0.1464 0.3764; 0.1344 0.1431 0.6227; 0.1246 0.1572 0.8689; 0.0669 0.4145 0.1792; 0.1850 0.4090 0.4282; 0.0690 0.4114 0.6776; 0.1848 0.4166 0.9335; 0.1343 0.6501 0.1251; 0.1182 0.6430 0.3764; 0.1368 0.6436 0.6228; 0.1112 0.6496 0.8736; 0.0734 0.9066 0.2114; 0.1897 0.9149 0.4442; 0.0630 0.9126 0.6914; 0.1962 0.9036 0.9231; 0.3851 0.1063 0.1238; 0.3683 0.1074 0.3756; 0.3862 0.1076 0.6248; 0.3684 0.1054 0.8751; 0.3181 0.3427 0.1802; 0.4350 0.3412 0.4313; 0.3179 0.3421 0.6798; 0.4323 0.3404 0.9281; 0.3849 0.6064 0.1273; 0.3672 0.6073 0.3760; 0.3864 0.6068 0.6264; 0.3649 0.6084 0.8756; 0.3227 0.8438 0.1796; 0.4366 0.8428 0.4289; 0.3206 0.8412 0.6803; 0.4455 0.8396 0.9313; 0.6309 0.1462 0.1237; 0.6185 0.1443 0.3729; 0.6349 0.1469 0.6231; 0.6138 0.1429 0.8743; 0.5675 0.4082 0.1794; 0.6835 0.4092 0.4304; 0.5695 0.4119 0.6834; 0.6839 0.4154 0.9315; 0.6296 0.6405 0.1322; 0.6154 0.6452 0.3800; 0.6374 0.6444 0.6303; 0.6118 0.6425 0.8797; 0.5777 0.9035 0.1722; 0.6866 0.9100 0.4261; 0.5707 0.9100 0.6773; 0.7055 0.9127 0.9279; 0.8732 0.1198 0.1306; 0.8698 0.1045 0.3759; 0.8861 0.1082 0.6232; 0.8573 0.1243 0.8664; 0.8198 0.3487 0.1773; 0.9337 0.3412 0.4258; 0.8174 0.3453 0.6749; 0.9291 0.3573 0.9219; 0.8799 0.6097 0.1253; 0.8647 0.6079 0.3768; 0.8849 0.6015 0.6239; 0.8674 0.6452 0.8777; 0.8311 0.8510 0.1641; 0.9364 0.8356 0.4400; 0.8219 0.8425 0.6823"}}, "run_times": ["one phase's search with PET-MAD, and its r²SCAN+rVV10 relaxations in our DFT code, 5 runs (95 atoms): 446 to 1,224 s each on 4 vCPUs (AMD EPYC).", "one phase's search with PET-MAD, and its r²SCAN+rVV10 relaxations in our DFT code, 5 runs (95 atoms): 501 to 1,736 s each on 8 vCPUs (AMD EPYC, Intel Xeon).", "tighter r²SCAN+rVV10 relaxations of the phases in our DFT code, 4 runs (95 atoms): 69 to 136 s each on 8 vCPUs (Intel Xeon).", "r²SCAN+rVV10 single points in our DFT code, with a search for lower electronic states and Bader charges (95 atoms): 447 s on 16 vCPUs (AMD EPYC).", "the phases, bands and saddle relaxed again in r²SCAN, in our DFT code, with steps from PET-MAD (95 atoms): 918 s on 8 vCPUs (AMD EPYC).", "tighter r²SCAN relaxations of the phases in our DFT code (95 atoms): 321 s on 8 vCPUs (Intel Xeon).", "r²SCAN single points in our DFT code, with a search for lower electronic states (95 atoms): 188 s on 16 vCPUs (AMD EPYC).", "the phases, bands and saddle relaxed again in PBEsol, in our DFT code, with steps from PET-MAD (95 atoms): 635 s on 8 vCPUs (AMD EPYC).", "tighter PBEsol relaxations of the phases in our DFT code (95 atoms): 153 s on 8 vCPUs (Intel Xeon).", "PBEsol single points in our DFT code, with a search for lower electronic states (95 atoms): 47 s on 16 vCPUs (AMD EPYC).", "the phases, bands and saddle relaxed again in LDA, in our DFT code, with steps from PET-MAD (95 atoms): 1,055 s on 8 vCPUs (AMD EPYC).", "tighter LDA relaxations of the phases in our DFT code (95 atoms): 216 s on 8 vCPUs (Intel Xeon).", "LDA single points in our DFT code, with a search for lower electronic states (95 atoms): 53 s on 16 vCPUs (AMD EPYC).", "HSE06 single points in our DFT code, with a search for lower electronic states (95 atoms): 70 s on one H200.", "HSE06 single points in our DFT code, with a search for lower electronic states (95 atoms): 12 s on one H100."]}